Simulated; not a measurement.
{"property": "XPS core-level shifts at a defect", "host": "β-Si₃N₄", "formula": "Si3N4", "space_group": "P6_3/m", "defect": "Sb on a site of Si", "symbol": "Sb_Si(+1)", "charge": 1, "series": ["Core-level shifts of the host's atoms around a guest on a site of Si in β-Si₃N₄"], "method": "Every value is calculated by DFT, and not measured, in the plane-wave PAW program VASP 6.6.1. The cell has 168 sites, on a lattice from r²SCAN in our DFT code, with one mean-value k-point, a cutoff of 410 eV and the PAW files N, Sb_d_GW and Si_GW. The start is the lowest state of this charge in an earlier search of many sites, shapes and spins, in r²SCAN and HSE06. Its relaxation is in the meta-GGA r²SCAN, as a closed shell. That state's bonds, charges and core levels are used to choose at most three atoms, within 5.5 Å of the defect. On that structure, r²SCAN, the screened hybrid HSE06 and the GGA PBEsol give each one's binding energy as the difference of two total energies (ΔSCF), without and with a whole core hole. Its electron leaves the cell, the valence electrons relax, and the atoms and the other core electrons are held. The hole has no spin, and there is no spin–orbit coupling. Such an energy holds a constant of the PAW file, so only its shift is given, from a reference in the same supercell. Our own code aligns each cell with the perfect one by its far atoms' core levels, and takes out the potential of a charged defect's images, as Kumagai and Oba's point charges (Phys. Rev. B 89, 195205) in the crystal's calculated static permittivity. Bader charges are from critic2, with the smooth valence density summed in the whole density's basins, so they can differ from all-electron ones. The warm-ups start from neutral atoms' density, which in a charged cell draws a harmless warning from VASP's mixer (BRMIX).", "definitions": "A positive shift is to a higher binding energy. It's that between two peaks of one sample, with one Fermi level, in the limit of few defects. A defect that moves the Fermi level also moves all the peaks together, which isn't counted. A charged defect's own potential is counted, with no screening by free carriers or by a nearby defect of the other sign. The initial-state part is from the Kohn–Sham core level in the ground state, and the screening part is the rest, which is negative where the electrons screen the hole better than at the reference. The final state is the one that an SCF with a closed shell reached, and there are no satellites, widths or intensities. Few atoms lie beside a dilute defect, so a shift doesn't show that its peak could be seen. A small v is a vacancy.", "lab_check": "This method missed its lab check, whose mark was a mean miss of 25%. On 36 shifts of a host's atom with one or two known bonds changed, r²SCAN's mean miss was 0.63 eV, or 56% of the measured shifts' mean size (59% in HSE06 and 52% in PBEsol). Of the 34 that were measured at 0.3 eV or more, it gave 33 the right sign and 1 almost no shift, but it gave the smaller shift of Si–H in silicon the wrong sign. All are lines of O, C, Si, Ge or As, so no metal's line was checked, and none was measured at a lone defect in a bulk crystal. They are of the same bond at a surface, at an interface or in a film, where its strain, screening and charge differ. Our shift was too large in 13 of the 14 where our defect was charged (mostly O–H), and too small in 15 of the 22 where it was neutral. On 6 shifts between two forms of a guest, mostly in heavily doped or implanted samples, r²SCAN's mean miss was 2.55 eV (89%), with every sign right. Most of that miss is from two shifts in SiO₂ between forms of opposite charge, which it made about 2.5 times too large.", "known_error": "In our tests in r²SCAN, a cell about twice as large moved 35 shifts at 16 charged defects by a mean 0.02 eV (1.5% of their mean size) and at most 0.08, and 12 shifts at 6 neutral ones by a mean 0.04 eV (6%) and at most 0.15, at a deep defect in silicon. A cutoff of 600 eV with harder PAW files for the light elements moved 20 shifts by a mean 0.01 eV (0.7%). Like atoms' core levels in the perfect cells differ by up to 0.04 eV, and mostly by under 0.01, so a shift of under 0.1 eV means little. Searching 47 defects again, with three times the random moves, found a state that was over 0.1 eV lower at 5 of their 154 stable charges (3%), all in oxides.", "notes": ["Sb's own line isn't given, as this defect is the reference for Sb's other forms in this crystal.", "In our tests on a few gas molecules, the frozen core of this PAW file for Si made Si 2p shifts about 10% larger than all-electron ΔSCF's in PySCF with bonds to F or Cl, and about 20% with bonds to O."], "lines": [{"line": "N 1s", "atom": "N3", "which": "the N whose bonds the defect changes most, or one of several such, which is on or near a site of its own, 1.9 Å from the nearest part of the defect", "neighbours_in_r²SCAN": "2 Si at 1.73 to 1.74 Å and 1 Sb at 1.93 Å", "Bader_charge_in_r²SCAN_e": -2.01, "against": "the line of N on the same kind of site in the perfect crystal", "shift_eV": {"r²SCAN": 0.91, "HSE06": 0.96, "PBEsol": 0.88}, "shift_from_the_mean_line_of_all_its_sites_eV": {"r²SCAN": 1.01, "HSE06": 1.07, "PBEsol": 0.97}, "agreement_between_methods": "The three methods agree on the sign. They span 0.08 eV, or 9% of their mean size.", "parts_in_r²SCAN_eV": {"initial_state": 1.24, "screening": -0.33}, "alignment_and_images_included_in_r²SCAN_eV": 0.49, "reference_sites_in_r²SCAN": [{"is_this_atom's": true, "share": 0.75, "neighbours": "3 Si at 1.73 to 1.74 Å", "Bader_charge_e": -2.31, "shift_from_the_mean_eV": 0.1}, {"share": 0.25, "neighbours": "3 Si at 1.73 Å", "Bader_charge_e": -2.31, "shift_from_the_mean_eV": -0.3}]}, {"line": "Si 2p", "atom": "Si9", "which": "of the Si at and around the defect, the one with the largest initial-state shift, which is on or near a site of its own, 3.0 Å from the nearest part of the defect", "neighbours_in_r²SCAN": "4 N at 1.71 to 1.75 Å", "Bader_charge_in_r²SCAN_e": 3.09, "against": "the line of Si in the perfect crystal", "shift_eV": {"r²SCAN": 0.59, "HSE06": 0.6, "PBEsol": 0.57}, "agreement_between_methods": "The three methods agree on the sign. They span 0.03 eV, or 5% of their mean size.", "parts_in_r²SCAN_eV": {"initial_state": 0.6, "screening": -0.01}, "alignment_and_images_included_in_r²SCAN_eV": 0.48, "reference_sites_in_r²SCAN": [{"neighbours": "4 N at 1.73 to 1.74 Å", "Bader_charge_e": 3.08}]}], "structure_in_r²SCAN": {"shape": "One Sb lies on a 4-fold site of Si, with 4 N at 1.93 to 1.94 Å.", "largest_force_eV_per_Å": 0.02, "triplet_above_the_closed_shell_at_this_structure_and_k_point_eV": 3.9, "nearest_and_most_shifted_atoms": {"columns": "atom, x, y and z (Å from the defect's middle), Bader charge (e), and initial-state shift (eV; N 1s and Si 2p) from its own site in the perfect crystal, or for one of the defect's own atoms from its reference", "rows": ["Sb1 0.000 0.000 0.000 +2.55 –", "N2 1.486 -1.225 0.000 -2.01 +1.21", "N3 -0.114 1.014 -1.638 -2.01 +1.24", "N4 -0.114 1.014 1.638 -2.01 +1.24", "N5 -1.567 -1.143 0.001 -2.05 +1.11", "N6 2.637 1.286 -0.001 -2.30 +0.93", "Si7 -0.078 -0.049 -3.004 +3.09 +0.55", "Si8 -0.078 -0.050 3.004 +3.09 +0.56", "Si9 3.016 -0.422 -0.002 +3.09 +0.60", "Si10 -0.278 2.737 -1.496 +3.09 +0.58", "Si11 -0.278 2.737 1.499 +3.09 +0.59", "Si12 1.144 -2.920 0.004 +3.09 +0.49", "Si13 -2.322 -1.604 -1.492 +3.09 +0.53", "Si14 -2.321 -1.604 1.495 +3.09 +0.53", "N15 -1.105 3.068 0.001 -2.31 +0.70", "N16 1.307 -1.079 2.885 -2.31 +0.65", "N17 1.307 -1.078 -2.886 -2.31 +0.65"]}, "primitive_cell_Å": ["0.0000 0.0000 -2.9061", "3.8027 -6.5865 0.0000", "-7.6055 0.0000 0.0000"], "supercell_matrix": [[0, 2, 1], [0, 1, -1], [-4, -1, 0]], "nearest_image_Å": 13.2}, "run_times": ["r²SCAN relaxation in VASP, with core levels and a triplet's single point (168 atoms): 686 s on 16 vCPUs (AMD EPYC).", "r²SCAN relaxation of the perfect cell in VASP, with core levels and Bader charges (168 atoms): 447 s on 16 vCPUs (AMD EPYC).", "r²SCAN single point in VASP, and its Bader charges in critic2, 2 runs (168 atoms): 265 to 277 s each on 16 vCPUs (AMD EPYC).", "r²SCAN single points without a core hole and with each, in VASP, from a semilocal warm-up, 3 runs (168 atoms): 382 to 740 s each on 16 vCPUs (AMD EPYC).", "HSE06 single point without a core hole, in VASP, from a semilocal warm-up, 2 runs (168 atoms): 684 to 877 s each on 16 vCPUs (AMD EPYC, Intel Xeon).", "HSE06 single point with a core hole, in VASP, from a semilocal warm-up, 5 runs (168 atoms): 740 to 952 s each on 16 vCPUs (AMD EPYC, Intel Xeon).", "PBEsol single points without a core hole and with each, in VASP, from a semilocal warm-up, 3 runs (168 atoms): 148 to 309 s each on 16 vCPUs (AMD EPYC, Intel Xeon).", "PBEsol single point without a core hole, in VASP, from a semilocal warm-up (168 atoms): 168 s on 16 vCPUs (AMD EPYC)."]}